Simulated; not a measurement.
{"formula": "GaSnSbO6", "space_group": "P-31c", "property": "Bader charges", "method": {"name": "r²SCAN, with Bader's analysis of the density", "program": "our DFT code", "known_error": "In our tests on over 100 crystals, our DFT code's and VASP's mean charges of an element differed by 0.01 e in the median, and by about 0.3 e at most, in perchlorates, where our DFT code's match a calculation with all the electrons."}, "notes": ["A Bader charge is not an oxidation state: in a salt it's usually smaller, and in an alloy it also counts how the atoms share the space.", "Our own script averages the atoms' charges, and gives any maximum of the density on a bond between two like atoms of a non-metal or metalloid to those atoms.", "The values leave out spin–orbit coupling.", "The remaining notes are on the crystal's structure and ground state.", "The gap of an oxide of Zn, Cd, In or tetravalent Sn in r²SCAN is often half the real one."], "structure": {"cell": {"a": 5.071, "c": 8.902}, "sites": [["Ga", "2c", "1/3", "2/3", 0.25], ["Sn", "2b", 0, 0, 0], ["Sb", "2d", "2/3", "1/3", 0.25], ["O", "12i", 0.0008, 0.3435, 0.1304]], "relaxed_in": "r²SCAN", "starting_structure": "a calculated one from the Alexandria database"}, "values": {"mean_charges_e": {"Ga": 2.03, "Sn": 2.64, "Sb": 3.09, "O": -1.29}, "mean_basin_volumes_Å3": {"Ga": 6.8, "Sn": 10.1, "Sb": 8.7, "O": 12.3}}, "ground_state": {"method": "r²SCAN", "program": "our DFT code", "energy_above_hull_meV_per_atom": 50, "magnetic_order": "none"}, "run_times": {"this_property": ["Our DFT code, r²SCAN single point with Bader charges (18 atoms, 320 k-points): 35 s on 4 vCPUs (Intel Xeon)."]}}